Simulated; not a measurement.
{"formula": "In2AsP", "space_group": "P-4m2", "property": "pair of antisites", "of": {"defect": "As and In on each other's sites", "charge": 0}, "method": {"name": "r²SCAN+rVV10 supercell, relaxed in a fixed cell", "program": "dft", "known_error": "It wasn't checked against measurement; in seven tests a larger cell changed it by up to 0.34 eV, and may change it by more where the two atoms aren't neighbours or leave their sites."}, "notes": ["Two nearby atoms of unlike elements, from among As and In, were exchanged in a supercell of 64 atoms that repeats every 12.0 Å, and all atoms were relaxed in the fixed cell.", "Only the neutral defect was calculated, though in a crystal with a gap a charged one may cost less."], "caution": "The crystal's structure or ground state is in some doubt; see the notes after the results.", "structure": {"cell": {"a": 4.231, "c": 5.98}, "sites": [["In", "2g", 0, 0.5, 0.2578], ["As", "1a", 0, 0, 0], ["P", "1c", 0.5, 0.5, 0.5]], "relaxed_in": "r²SCAN+rVV10", "starting_structure": "a calculated one from the Materials Project"}, "values": {"energy_to_exchange_two_nearby_atoms_eV": 3.22}, "ground_state": {"method": "r²SCAN+rVV10", "program": "dft", "energy_above_hull_meV_per_atom": 5, "magnetic_order": "none"}, "notes_on_the_results": {"notes": ["The pair is As–In (2.62 Å), whose exchange takes 3.22 eV.", "The mean distance to the atoms that were nearest to each site goes from 2.62 to 2.67 Å with In on As's site (3 In and 1 As) and from 2.59 to 2.48 Å with As on In's site (1 In, 1 As and 2 P, which end at 2.40 to 2.63 Å).", "The crystal's gap in r²SCAN+rVV10 is 0.57 eV, and the swap leaves 4.0 electrons in it, about 0.3 eV above the valence band (from 0.1 to 1.2 eV in this cell). In so small a cell, the swap's energy can lie 0.5 eV from a lone one's.", "A learned potential (PET-OMat) gave DFT its first guess, and found no other low minimum by pushing the atoms around this pair, leaving aside any in which it goes back.", "The remaining notes are on the crystal's structure and ground state.", "At its size, the gap in r²SCAN+rVV10 is typically 20 to 40% too narrow, by our tests, and can be under half the real one."]}, "run_times": {"this_property": ["The learned potential PET-OMat, relaxations of a supercell with an antisite pair (64 atoms, 1 defect position): 22 s on 16 vCPUs (AMD EPYC).", "r²SCAN+rVV10 relaxation in a fixed cell, 2 runs (64 atoms, 9 k-points): 52 s (4 steps) and 97 s (6 steps) on 16 vCPUs (AMD EPYC).", "r²SCAN+rVV10 single point, 3 runs (64 atoms): from 77 s (9 k-points, spin-polarised) to 2.0 min (32 k-points) on 16 vCPUs (AMD EPYC), summing to 4.6 min.", "r²SCAN+rVV10 single point, 2 runs (4 atoms): 8 s (144 k-points) and 10 s (512 k-points) on 4 vCPUs (AMD EPYC).", "Together these used 2.0 vCPU-hours.", "Its runs, timed or not, include those on the perfect crystal."]}}